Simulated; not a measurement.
{"formula": "Ti5Zn", "space_group": "P-62m", "property": "magnetic moments under pressure", "method": {"name": "r²SCAN, from cells of slightly less and more volume with the shape and atoms relaxed, at 0 K", "program": "dft", "known_error": "In our tests of r²SCAN on three strongly magnetic metals, the net moment's fall with pressure was within 12% of the measured one in two of them, but three times too small in YFe₂, and in 29 crystals whose d ln m/d ln V was 1 or more, another meta-GGA found no magnetic order in half, and typically differed by a factor of two in the rest."}, "caution": "Some of these results are doubtful; see the notes after them.", "structure": {"cell": {"a": 4.982, "c": 4.64}, "sites": [["Ti", "2c", "1/3", "2/3", 0], ["Ti", "3g", 0.3183, 0, 0.5], ["Zn", "1a", 0, 0, 0]], "relaxed_in": "r²SCAN", "starting_structure": "a calculated one from the Open Quantum Materials Database"}, "values": {"log_moment_slope_with_log_volume": 24.6, "hydrostatic_bulk_modulus_GPa": 115}, "ground_state": {"method": "r²SCAN", "program": "dft", "energy_above_hull_meV_per_atom": 57, "magnetic_order": "ferromagnetic", "kind_of_order_is_decided_in_this_method": false}, "notes_on_the_results": {"notes": ["With 2% less and more volume (steps of 0.02 in ln V), and the shape and atoms relaxed, in the same magnetic order, the pressure changes by +2.39 and −2.20 GPa, which is a bulk modulus of 115 GPa. Each 1% of volume changes a by 0.35% and c by 0.31%.", "The integral of the spin density's size, which is 0.10 μB per atom, changes by −51.75% when squeezed and by +46.46% when stretched, so d ln m/d ln V is 24.55. The net moment changes by −0.029 and +0.006 μB per formula unit.", "Its elastic constants didn't settle whether the structure is mechanically stable, and these results are for it with its symmetry kept.", "The remaining notes are on the crystal's structure and ground state.", "The magnetic order is undecided, since the lowest states are too close to rank with confidence. DFT often gives a metal weak moments that the real one lacks, so this one's may not be real."]}, "run_times": {"this_property": ["r²SCAN relaxation in a fixed cell, 6 runs (6 atoms, 1,100 k-points, spin-polarised): from 18 s (1 step) to 53 s (3 steps) on 16 vCPUs (Intel Xeon), summing to 3.3 min."]}}